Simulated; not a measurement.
{"formula": "MgIrPdGa", "space_group": "Pmmm", "property": "Bader charges", "method": {"name": "r²SCAN, with Bader's analysis of the density", "program": "our DFT code", "known_error": "In our tests on over 100 crystals, our DFT code's and VASP's mean charges of an element differed by 0.01 e in the median, and by about 0.3 e at most, in perchlorates, where our DFT code's match a calculation with all the electrons."}, "notes": ["A Bader charge is not an oxidation state: in a salt it's usually smaller, and in an alloy it also counts how the atoms share the space.", "Our own script averages the atoms' charges, and gives any maximum of the density on a bond between two like atoms of a non-metal or metalloid to those atoms.", "Electrons between the atoms, as in an electride, count as an atom's unless the density has a maximum there.", "The values leave out spin–orbit coupling."], "structure": {"cell": {"a": 3.044, "b": 4.273, "c": 4.427}, "sites": [["Mg", "1a", 0, 0, 0], ["Ir", "1d", 0.5, 0, 0.5], ["Pd", "1f", 0.5, 0.5, 0], ["Ga", "1g", 0, 0.5, 0.5]], "relaxed_in": "r²SCAN", "starting_structure": "a calculated one from the Alexandria database"}, "values": {"mean_charges_e": {"Mg": 1.62, "Ir": -1.37, "Pd": -0.85, "Ga": 0.6}, "mean_basin_volumes_Å3": {"Mg": 4.8, "Ir": 22.2, "Pd": 18.9, "Ga": 11.7}}, "ground_state": {"method": "r²SCAN", "program": "our DFT code", "energy_above_hull_meV_per_atom": 0, "magnetic_order": "none"}, "run_times": {"this_property": ["Our DFT code, r²SCAN single point with Bader charges (4 atoms, 3,630 k-points): 34 s on 4 vCPUs (AMD EPYC)."]}}